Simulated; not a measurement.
{"formula": "PtSe2", "space_group": "P-3m1", "property": "core-level binding energy in X-ray photoemission", "of": {"line": "Se 3d5/2"}, "method": {"name": "HSE06 without the valence electrons' spin–orbit coupling, with a core electron lifted to the Fermi level on one atom in a supercell of 36 atoms, and the valence electrons relaxed (ΔSCF)", "program": "dft", "known_error": "In our tests without moments, this calculation in HSE06 put 15 measured lines of elements past Ti too low by 0.4 to 2.8 eV, so only differences between one element's crystals should be set against measurements."}, "notes": ["The energies are the calculation's own, with no measured line to set their scale. In the supercell, the DFT code's search for a lower state of the electrons was off. Satellites, vibrations and surfaces are left out."], "values": {"binding_energy_from_the_fermi_level_eV": 54.03, "counted_from": "the Fermi level"}, "structure": {"cell": {"a": 3.729, "c": 5.271}, "sites": [["Pt", "1a", 0, 0, 0], ["Se", "2d", "1/3", "2/3", 0.2464]], "relaxed_in": "r²SCAN+rVV10", "starting_structure": "a measured one from the Crystallography Open Database"}, "ground_state": {"method": "r²SCAN+rVV10", "program": "dft", "energy_above_hull_meV_per_atom": 0, "magnetic_order": "none"}, "notes_on_the_results": {"notes": ["The same calculation in plain r²SCAN gives 54.82 eV. Part of that difference is the core's own, and alike in all of the element's crystals."]}, "run_times": {"this_property": ["HSE06 single point (3 atoms, 432 k-points): 2.2 min on 16 vCPUs (AMD EPYC).", "HSE06 ΔSCF core-level binding energy from a ground state and a spin-polarised core-hole run (36 atoms, 36 k-points): 54 min on 32 vCPUs (AMD EPYC).", "r²SCAN+rVV10 single point (3 atoms, 432 k-points): 7 s on 4 vCPUs (AMD EPYC).", "r²SCAN single point (3 atoms, 432 k-points): 6 s on 4 vCPUs (AMD EPYC).", "r²SCAN ΔSCF core-level binding energy from a ground state and a spin-polarised core-hole run (36 atoms, 36 k-points): 3.8 min on 16 vCPUs (AMD EPYC).", "Together these used 30 vCPU-hours."]}}